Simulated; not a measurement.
{"formula": "CsKNi(CN)4", "space_group": "C2/c", "property": "magnetic ground state among collinear orders", "method": {"name": "r²SCAN", "program": "dft", "known_error": "On insulators without a U in our tests, it told rightly whether a magnet has a net moment or is an antiferromagnet in 124 of 135, missed measured ordered moments by 0.4 μB on average, and gave an order to 9 of 22 that really have none. Its competing phases and elements may have used one too. Put on one zero, their energies agreed within 0.13 meV per atom in nine of ten, but about one magnetic run in fifty ended in another state."}, "notes": ["The gap in r²SCAN is typically 20 to 30% too narrow, by our tests."], "values": {"magnetic_order": "none", "kind_of_order_is_decided_in_this_method": true, "net_moment_μB_per_formula_unit": 0.0}, "structure": {"cell": {"a": 10.089, "b": 13.838, "c": 7.355, "beta": 123.52}, "sites": [["Cs", "4e", 0, 0.126, 0.25], ["K", "4e", 0, 0.4879, 0.25], ["Ni", "4c", 0.25, 0.25, 0], ["C", "8f", 0.1609, 0.305, 0.7302], ["C", "8f", 0.2299, 0.1318, 0.8731], ["N", "8f", 0.1067, 0.3393, 0.5584], ["N", "8f", 0.2213, 0.0583, 0.7898]], "relaxed_in": "r²SCAN", "starting_structure": "a calculated one from the Open Quantum Materials Database"}, "ground_state": {"method": "r²SCAN", "program": "dft", "energy_above_hull_meV_per_atom": 63}, "notes_on_the_results": {"notes": ["The crystal's relaxation began in space group P-1 with 22 atoms in the primitive cell, and ended within 0.03 Å of the higher symmetry of space group C2/c.", "No moments survive from a start with parallel spins."]}}